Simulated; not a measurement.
{"formula": "KNp(SO4)2", "space_group": "P-1", "property": "surface energy and band edges", "of": {"face": "(0 1 0)", "termination": "O, with O at 0.43 Å and K at 0.72 Å beneath it as cut"}, "method": {"name": "r²SCAN on a slab, with HSE06 for the band edges that are marked so", "program": "dft", "known_error": "Magnets with a gap are untested, and on ten faces of other crystals ionisation energies were on average 0.8 eV too low in r²SCAN and 0.4 eV off in HSE06, and up to 1.7 and 1.1 too low."}, "notes": ["The slab was started in the crystal's magnetic order, and no other was tried at the face.", "Its f electrons can settle in other orbitals than the crystal's, which isn't checked directly. In our tests that moved a metal's surface energy by about 0.1 J/m², and made an oxide's far too high.", "The moments are sizes, for each element's outermost atoms, however deep those lie. Each is within a sphere whose radius is about 0.4 of its atom's shortest bond, so a change in that bond at the face changes the value by that alone.", "The cut breaks 13.2 K–O (2.74 to 2.89 Å) and 4.4 Np–O (2.63 Å) bonds per nm², for the two new faces together.", "The slab's atoms weren't shaken in DFT, so any distortion that orders the orbitals at the face may have been missed. In our tests with a U on six faces whose ions have a choice of orbitals, shaking lowered two surface energies, by 12 and 23%.", "The slab is bare and stoichiometric. A learned potential (PET-OMat) chose its cut and starting positions, from which r²SCAN relaxed it, with its middle held. A reconstruction may have been missed.", "The remaining notes are on the crystal's structure and ground state.", "A partly filled 5f shell has several states in r²SCAN, and a calculation can end in one that is up to 0.1 eV per atom above the lowest, with another gap and another ranking of the magnetic orders.", "The ground state's moments on neptunium are the spins alone, without the orbital moments that spin–orbit coupling brings. The real moments on neptunium, and their order, may be quite different, or they may vanish.", "r²SCAN puts the filled 5f levels of neptunium too high and the empty ones too low, so the real gap may be much wider than r²SCAN's, as it was by 1.5 to 2 eV in our tests of three dioxides.", "With spin–orbit coupling a gap in r²SCAN is usually too narrow, so it needn't be nearer the real one than the gap without.", "r²SCAN can choose the wrong magnetic order, or give one to a crystal that really has none."], "caution": "The crystal's structure or ground state is in some doubt; see the notes after the results.", "values": {"surface_energy_J_per_m2": 0.25, "ionisation_energy_eV": 4.74, "electron_affinity_eV": 2.64, "ionisation_energy_hse06_eV": 5.84, "electron_affinity_hse06_eV": 1.74, "gap_at_face_eV": 2.1, "tensile_surface_stress_averaged_over_directions_N_per_m": 1.1, "outer_atoms_move_out_from_slab_middle_A": {"O": -0.1}, "moment_within_spheres_of_topmost_atoms_μB": {"Np": 3.54}, "their_moment_within_spheres_in_the_crystal_μB": {"Np": 3.55}}, "structure": {"cell": {"a": 5.437, "b": 7.007, "c": 8.382, "alpha": 86.26, "beta": 88.03, "gamma": 88.44}, "sites": [["K", "2i", 0.248, 0.348, 0.1808], ["Np", "2i", 0.3183, 0.1801, 0.6969], ["S", "2i", 0.224, 0.6927, 0.547], ["S", "2i", 0.2409, 0.8276, 0.0707], ["O", "2i", 0.0152, 0.716, 0.1041], ["O", "2i", 0.0275, 0.2267, 0.4794], ["O", "2i", 0.2153, 0.549, 0.6825], ["O", "2i", 0.2312, 0.9255, 0.9108], ["O", "2i", 0.2694, 0.9612, 0.199], ["O", "2i", 0.3275, 0.6107, 0.4008], ["O", "2i", 0.3911, 0.8515, 0.5793], ["O", "2i", 0.4616, 0.6963, 0.0778]], "relaxed_in": "r²SCAN", "starting_structure": "a measured one from the Crystallography Open Database", "slab": {"atoms": 72, "thickness_A": 21.0, "surface_cell": {"a": 5.44, "b": 8.38, "gamma": 92.0}}}, "ground_state": {"method": "r²SCAN", "program": "dft", "energy_above_hull_meV_per_atom": 0, "magnetic_order": "ferromagnetic", "kind_of_order_is_decided_in_this_method": false}, "notes_on_the_results": {"notes": ["The values leave out spin–orbit coupling, which takes the crystal's gap from 2.10 to 1.95 eV, and can move both band edges.", "The remaining notes are on the crystal's structure and ground state.", "The magnetic order is undecided, since the lowest states are too close to rank with confidence."]}, "run_times": {"this_property": ["The learned potential PET-OMat, first guess at the structure, which DFT may not use (24 atoms): 19 s on 4 vCPUs (AMD EPYC).", "The learned potential PET-OMat, screening and relaxations of candidate slabs, 4 runs: from 2.3 min (at most 96 atoms, 1 face) to 14 min (at most 96 atoms, 12 faces) on 16 vCPUs (AMD EPYC), summing to 24 min.", "r²SCAN relaxation in a fixed cell, 6 runs (spin-polarised, cell with vacuum): from 12 min (48 atoms, 6 k-points, 10 steps) to 57 min (72 atoms, 28 k-points, 5 steps) on 16 vCPUs (Intel Xeon), summing to 3.1 h.", "r²SCAN relaxation in a fixed cell, 2 runs (spin-polarised, cell with vacuum): 90 min (48 atoms, 9 k-points, 25 steps) and 92 min (72 atoms, 6 k-points, 15 steps) on 32 vCPUs (Intel Xeon).", "r²SCAN single point, 8 runs (spin-polarised): from 44 s (24 atoms, 48 k-points) to 52 min (72 atoms, 50 k-points, cell with vacuum) on 16 vCPUs, summing to 1.9 h.", "r²SCAN single point with band energies, 2 runs (spin-polarised): 56 s (24 atoms, 24 k-points, bands at 1 k-point) and 14 min (72 atoms, 12 k-points, bands at 29 k-points, cell with vacuum) on 16 vCPUs (Intel Xeon).", "HSE06 single point with band energies, 2 runs (24 atoms, 24 k-points, bands at 3 k-points, spin-polarised): 11 min each on 16 vCPUs (Intel Xeon).", "PBEsol+U single point, 2 runs (24 atoms, 8 k-points, spin-polarised): 12 to 29 s each on 4 vCPUs (AMD EPYC).", "PBEsol+U search for the lowest filling of the orbitals (24 atoms, 8 k-points, spin-polarised, light settings): 62 s on 4 vCPUs (AMD EPYC).", "HSE06 single point (48 atoms, 6 k-points, spin-polarised, cell with vacuum): 92 min on 16 vCPUs (Intel Xeon).", "Together these used 217 vCPU-hours.", "These runs were for 3 cuts of its faces together."]}}